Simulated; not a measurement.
{"formula": "SrCaYBiO6", "space_group": "P-1", "property": "spin–orbit splittings at the band edges", "method": {"name": "r²SCAN with spin–orbit coupling", "program": "dft", "known_error": "In our tests on 11 semiconductors with no atom heavier than tellurium, r²SCAN's split-off energies were typically 5% under the measured ones (in Carrier and Wei, arXiv:cond-mat/0403409), while its gaps are usually too narrow, and its spin splittings have had only one test against measurement (Sakano et al., arXiv:1205.3005)."}, "notes": ["The bands, and so the gap, were made self-consistent with spin–orbit coupling, with no atom moved.", "The crystal has an inversion, which with time reversal keeps every level twofold, so no band's spins are split.", "Coordinates of k are in the reciprocal axes of the conventional cell.", "The remaining notes are on the crystal's structure and ground state.", "The gap in r²SCAN is typically 20 to 30% too narrow, by our tests."], "caution": "The crystal's structure or ground state is in some doubt; see the notes after the results.", "values": {"r²SCAN_gap_without_the_coupling_eV": 2.75, "r²SCAN_gap_with_the_coupling_eV": 2.79, "valence_top_at": "zone-boundary point k = (0, 0.5, −0.5)", "conduction_bottom_at": "Γ", "valence_spin_splitting_meV": 0, "valence_spin_splitting_coefficient_α_eV_Å": 0, "conduction_spin_splitting_meV": 0, "conduction_spin_splitting_coefficient_α_eV_Å": 0}, "structure": {"cell": {"a": 5.788, "b": 5.964, "c": 8.309, "alpha": 90.01, "beta": 89.86, "gamma": 89.89}, "sites": [["Sr", "2i", 0.0106, 0.5501, 0.2491], ["Ca", "2i", 0.4864, 0.0485, 0.2502], ["Y", "1a", 0, 0, 0], ["Y", "1h", 0.5, 0.5, 0.5], ["Bi", "1b", 0, 0, 0.5], ["Bi", "1e", 0.5, 0.5, 0], ["O", "2i", 0.1164, 0.0294, 0.7406], ["O", "2i", 0.1903, 0.2895, 0.4474], ["O", "2i", 0.2052, 0.3071, 0.045], ["O", "2i", 0.294, 0.8091, 0.4384], ["O", "2i", 0.3154, 0.7948, 0.063], ["O", "2i", 0.4062, 0.5585, 0.7589]], "relaxed_in": "r²SCAN", "starting_structure": "a calculated one from the Materials Project"}, "ground_state": {"method": "r²SCAN", "program": "dft", "energy_above_hull_meV_per_atom": 3, "magnetic_order": "none"}, "notes_on_the_results": {"notes": ["Without the coupling, neither edge is a threefold level that lies clear of the other bands, so no split-off energy is given.", "The remaining notes are on the crystal's structure and ground state.", "Learned potentials relaxed some other structures of this formula and put them higher, and DFT didn't calculate them, so one may still be lower."]}, "run_times": {"this_property": ["r²SCAN+SOC single point with band energies (20 atoms, 36 k-points, with a search for the band edges over many further k-points): 22 s on 16 vCPUs (AMD EPYC)."]}}